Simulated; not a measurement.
{"formula": "Sb2Te3", "space_group": "R-3m", "property": "point defect", "of": {"defect": "O on Te's site", "site": ["Te", "3a", 0, 0, 0]}, "method": {"name": "r²SCAN+rVV10 supercell at one k-point, searched from several starting structures in PBEsol, relaxed in VASP, given its energies by single points in our DFT code, corrected for its size, and set against HSE06's band edges, with VASP's changes of energy in a larger supercell of 95 atoms", "program": "VASP 6.6.1 for the supercells' structures, with our DFT code for their energies, our DFT code for the band edges and the permittivity, and pydefect 0.10.1 for the correction", "known_error": "This sort of defect wasn't checked systematically, but donors' levels deeper than 0.1 eV were 0.4 eV from measured ones on average, and anion vacancies' 0.6 eV; formation energies were 0.5 eV off for Schottky and Frenkel pairs, nearly all in halides, and a like calculation of neutral oxygen vacancies was 0.8 eV off; those tests had no larger supercell. All those tests but the oxygen vacancies' had VASP's energies for the supercells, and not our DFT code's. The cells weren't relaxed again in our DFT code, which would usually change the energies only slightly."}, "notes": ["O₂ is taken as no richer than at 1000 K and 1 bar, and all else is at 0 K.", "An electron that might trap itself beside it wasn't sought. Only the nearest neighbours are listed, so longer bonds may be left out. An element's sites are numbered in the order in which the structure lists them.", "The remaining notes are on the crystal's structure and ground state.", "The ground state's two gaps alone don't show whether spin–orbit coupling has inverted the bands.", "Without spin–orbit coupling, a narrow gap in r²SCAN+rVV10 of a compound of Sb, Te, Hg or Tl can be too wide as well as too narrow.", "With spin–orbit coupling a gap in r²SCAN+rVV10 is usually too narrow, unless the bands are inverted, so it needn't be nearer the real one than the gap without."], "caution": "Some of these results are doubtful; see the notes after them.", "values": {"host_band_gap_eV": 0.43, "stable_charges": [0, -2], "further_charges_may_be_stable": true, "transition_levels": [{"charges": "0/-2", "above_valence_band_eV": 0.21, "below_conduction_band_eV": 0.23}], "formation_energy_with_fermi_level_at_valence_band_top_eV": {"0": 1.35, "-2": 1.76}, "formation_energy_with_fermi_level_in_mid_gap_eV": 1.33, "growth_for_these_energies": {"favours_the_defect": "most", "chemical_potentials_from_elements_at_0_K_eV": {"O": -2.19, "Te": 0.0}, "in_equilibrium_with": ["solid Sb₂O₃ from the Materials Project"]}}, "structure": {"cell": {"a": 4.284, "c": 30.999}, "sites": [["Sb", "6c", 0, 0, 0.3971], ["Te", "3a", 0, 0, 0], ["Te", "6c", 0, 0, 0.2148]], "relaxed_in": "r²SCAN+rVV10", "starting_structure": "a measured one from the Crystallography Open Database"}, "ground_state": {"method": "r²SCAN+rVV10", "program": "our DFT code", "energy_above_hull_meV_per_atom": 0, "magnetic_order": "none"}, "notes_on_the_results": {"notes": ["Charges from +2 to −2 were calculated, in a supercell of 50 atoms whose images lie 11.3 Å apart. There, at one mean-value k-point, away from Γ, VASP relaxed 37 defect structures with PBEsol, and then, with r²SCAN+rVV10, the best at each charge that the defect held. A relaxation stops, often at its first step in the second functional, once it is predicted to gain under 4 meV more in the first or 8 meV in the second, and that gain is counted. One that runs out of steps may have up to 50 meV left. The size correction (after Kumagai and Oba) uses a static permittivity of 26 to over 200 by axis, from our DFT code's perturbation theory with r²SCAN. That functional gives this crystal a direct gap of only 0.31 eV, so the permittivity is a rough one, from a coarse k-mesh that avoids the points of high symmetry. Each of two sites of Te had its own search through the charges. The numbers here are for the site Te1, on which the defect costs least in r²SCAN+rVV10, to within 0.1 eV, in mid-gap.", "Aligned by the mean electrostatic potential, HSE06's valence-band top lies 0.12 eV below r²SCAN+rVV10's, and its conduction-band bottom 0.04 eV above r²SCAN+rVV10's, whose gap is 0.28 eV with the supercell's settings. These values leave out spin–orbit coupling, which narrows the ground state's gap by 0.20 eV. Unless it is said below, a deep level stays put while those edges move, so its depth changes by that edge's shift.", "The formation energies and levels are from single points in our DFT code with r²SCAN+rVV10, at the same k-point, on the structures that VASP relaxed: the perfect cell's and the defect's at charges of +2, 0 and −2. The elements' energies are our DFT code's too, as the chemical potentials are. The structures, the spins, the orbitals that decide which states count and the changes in the larger supercell are VASP's. So are r²SCAN's own gap and band edges above. Any other structure's energy is VASP's, plus the two codes' difference at the nearest of those charges.", "With r²SCAN+rVV10, VASP also relaxed the states that are stable or nearly so in a larger supercell, of 95 atoms whose images lie 14.9 Å apart, and corrected them likewise. That changed their energies by −0.09 eV at 0 and −0.01 eV at −2. The results include those changes, while the structures and any other state's energy are the first cell's. Counting from the valence-band top, the first cell alone gave (0/−2) unsettled at 0.16 eV.", "The level (0/−2) is where those two charges cross, but the charge −1 may be stable between them, since its hole might trap itself in so polar a crystal, and no distortion that would trap it was calculated. The charge of 0 may not be stable at all, since the state at a charge of −1 may lie lower.", "At a charge of 0, it has 3 Sb at 2.13 to 2.42 Å, where Te had 6 Sb at 3.17 Å, and lies 1.3 Å off the site. At a charge of −2, it has 3 Sb at 2.18 to 2.23 Å, where Te had 6 Sb at 3.17 Å, and lies 1.4 Å off the site, and one Sb atom has moved 0.7 Å towards the defect's site.", "The levels on the other site are only for information, and are from r²SCAN+rVV10's energies in the first supercell, counted from HSE06's valence-band top. On Te2 it costs 0.31 eV more in mid-gap, and has no level in the gap.", "These further numbers aren't settled. With a calculated band mass of 0.14 free-electron masses, a hydrogen-like model would bind the hole at a charge of −1 by under 0.01 eV.", "With the Fermi level at the valence-band top, the formation energy is 2.42 eV at a charge of +2. By these runs that charge is never stable, and in a larger cell the defect may not keep it.", "The remaining notes are on the crystal's structure and ground state.", "Learned potentials relaxed some other structures of this formula and put them higher, and DFT didn't calculate them, so one may still be lower."]}, "run_times": {"this_property": ["Our DFT code, r²SCAN single point, 2 runs (5 atoms): 3 s (64 k-points) and 5 s (338 k-points) on 4 vCPUs (AMD EPYC 9R45).", "Our DFT code, r²SCAN single point with band energies (5 atoms, 169 k-points, bands at 88 k-points): 3 s on 16 vCPUs (Intel Xeon).", "Our DFT code, r²SCAN single point with band energies, 4 runs (5 atoms): from 3 s (121 k-points, bands at 4 k-points) to 5 s (169 k-points, bands at 23 k-points) on 4 vCPUs, summing to 16 s.", "Our DFT code, HSE06 single point with band energies (5 atoms, 100 k-points, bands at 8 k-points): 64 s on 16 vCPUs (AMD EPYC).", "Our DFT code, r²SCAN DFPT permittivity and Born charges with their ground state (5 atoms, 50 k-points): 73 s on 4 vCPUs (AMD EPYC).", "Our DFT code, r²SCAN DFPT Γ-point phonons with their ground state (5 atoms, 50 k-points): 2.5 min on 4 vCPUs (AMD EPYC).", "pydefect, finite-size charge corrections, 37 runs: 2 to 4 s each on 4 vCPUs, summing to 97 s.", "Our DFT code, r²SCAN+rVV10 single point, 4 runs (50 atoms, 1 k-point): from 45 s (charged cell) to 2.6 min on 4 vCPUs (Intel Xeon), summing to 6.9 min.", "Our DFT code, r²SCAN+rVV10 single point with band energies (5 atoms, 121 k-points, bands at 4 k-points): 17 s on 4 vCPUs (Intel Xeon).", "Its runs, timed or not, include those on the perfect crystal, and any on an element, but not those behind its hull of competing phases."]}}